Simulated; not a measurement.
{"formula": "CaSi2", "space_group": "R-3m", "property": "dilute substitutional solute", "of": {"solute": "B", "on_the_site_of": "Si"}, "method": {"name": "r²SCAN supercell, relaxed in a fixed cell and corrected for its strain", "program": "dft", "known_error": "In pure non-magnetic metals, plain r²SCAN missed 22 measured heats of solution by 0.13 eV on average and up to 0.5, 32 changes of volume by 0.6 Å³ and up to 3.8, with transition metals' the worst, and 18 bindings with a vacancy by 0.07 eV and up to 0.2, and all three heats at saturation were 0.3 to 0.7 eV too high; no compound was checked."}, "notes": ["One atom of B took the place of one of Si in a supercell of 48 atoms that repeats every 10.3 Å, and the atoms were relaxed in the fixed cell.", "Only the kinds of vacancy beside the solute were calculated, and the host's commonest may be another."], "structure": {"cell": {"a": 3.837, "c": 15.823}, "sites": [["Ca", "3a", 0, 0, 0], ["Si", "6c", 0, 0, 0.197]], "relaxed_in": "r²SCAN", "starting_structure": "a calculated one from the Materials Project"}, "values": {"replaces": "Si", "heat_of_solution_from_its_element_eV": 1.03, "chemical_potential_of_the_replaced_atom_for_that_heat_from_its_element_eV": -0.07, "heat_of_solution_at_saturation_eV": 1.39, "change_of_volume_Å3_per_solute_atom": -12.0, "strongest_binding_with_a_neighbouring_vacancy_eV": -0.05, "that_vacancy_is_of": "Si"}, "ground_state": {"method": "r²SCAN", "program": "dft", "energy_above_hull_meV_per_atom": 0, "magnetic_order": "none"}, "notes_on_the_results": {"notes": ["Its heat of solution on Si is 1.03 eV, counted from α-rhombohedral B (space group R-3m). That is for the growth of the host that favours the solute most, with a chemical potential, counted from the element at 0 K, of −0.07 eV for Si, in equilibrium with solid Ca₃Si₄ from the Materials Project. At saturation the heat on Si is 1.39 eV, with chemical potentials, counted from the elements at 0 K, of −0.36 eV for B and −0.07 eV for Si, in equilibrium with solid Ca₃Si₄ from the Materials Project and solid CaB₆ from the Materials Project. The higher the heat at saturation, the less dissolves there. The other elements' sites weren't calculated, and may be cheaper.", "Relaxing moves the nearest atoms: 3 Si by 0.23 Å inwards. The B ends 0.18 Å off the site, and as nearest neighbours has 3 Si at 2.12 Å. By the cell's stress and the host's bulk modulus, each atom of B would shrink the crystal by 12.0 Å³, or 53% of a mean atom's volume. For the fixed cell's strain, 0.02 eV has been taken off its energy there. This state has no moments, and no run started with one on the solute.", "Its binding energy with a vacancy of Si at 2.41 Å is −0.05 eV, so they repel. There the B, which is on Si, moves 0.53 Å away from the empty site. That is counted from the solute and the vacancy in cells of their own, with every cell corrected for its strain.", "No site between the atoms was calculated, and B usually prefers one in a metal. Each cell was relaxed again after the B, or a lone vacancy's neighbour, had been pushed 0.3 Å off its place, so that no symmetry could hold it. That gained no more than 0.02 eV. A lower form may still have been missed. Zero-point motion and the entropy of vibrations are left out."]}, "run_times": {"this_property": ["Choice of a supercell: 4 s on 16 vCPUs (AMD EPYC).", "r²SCAN single point (3 atoms, 2,800 k-points): 15 s on 16 vCPUs (AMD EPYC).", "r²SCAN single point, 5 runs: from 14 s (3 atoms, 2,800 k-points) to 78 s (47 atoms, 175 k-points) on 16 vCPUs (AMD EPYC), summing to 3.4 min.", "r²SCAN relaxation in a fixed cell, 9 runs (3×3×3 k-mesh): from 16 s (48 atoms, 6 steps) to 57 s (47 atoms, 6 steps) on 16 vCPUs (AMD EPYC), summing to 5.4 min.", "Together these used 2.4 vCPU-hours.", "Its runs, timed or not, include those on the perfect crystal, but not any shared ones behind its elements' energies and its competing phases."]}}